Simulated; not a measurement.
{"film": "RuSi", "face": "CsCl-type RuSi(110)", "precursor": "[RuCl2(CO)3]2", "co_reactants": ["SiH3CH3"], "about": "A calculated cycle of thermal atomic layer deposition (ALD), in growth on one face of the film itself, so it says nothing of nucleation on another material. Its values are calculated, and use a measurement only where they say so. The precursor and the process may never have been tried, and volatility wasn't calculated. * marks an adsorbed species, (g) a gas and (s) a solid. Formulas show which atoms are joined, and no multiple bonds.", "caveat": "In rev-vdW-DF2's tests of this slab with Cl, CO and an adatom, a finer k-mesh than the energies' moved an energy of adsorption by up to 0.03 eV (1.5%), a wider cell (where the site was the same) by 0.02 eV (1.1%), and more held layers by 0.04 eV (2.2%), where the percentages are of those energies' mean size. The film is taken to be this form of the crystal, though it may grow in another, or be amorphous.", "series": ["Thermal ALD on CsCl-type RuSi(110) with SiH3CH3, in which the metal's precursor changes", "Thermal ALD on CsCl-type RuSi(110) from [RuCl2(CO)3]2, in which the co-reactant changes", "Thermal ALD from [RuCl2(CO)3]2 and SiH3CH3, in which the film or its face changes"], "conditions": "[RuCl2(CO)3]2 at 10 Pa for 2 s, then SiH3CH3 at 100 Pa for 10 s, each followed by 5 s in vacuum. Single RuCl2(CO)3 units are in equilibrium with larger molecules, which are taken to land as such units with no barrier.", "method": {"slab": "The slab was cut from the crystal at rev-vdW-DF2's lattice (a = 2.931 Å), and is 6.3 Å thick, with its lowest 50% of atoms held and Ru and Si outermost. In rev-vdW-DF2 it had the lowest surface energy of 8 endings of 5 low-index faces that aren't polar, each in its smallest cell, at chemical potentials midway between those of the film's equilibria with its two neighbouring solids.", "dft": "Plane-wave PAW DFT in our DFT code. Each adsorbed fragment and each step was calculated alone on a slab about 11 to 14 Å wide. Learned potentials proposed poses and paths, and rev-vdW-DF2 gave the structures and the adsorbates' harmonic vibrations. r²SCAN+rVV10, optB88-vdW and RPBE are single points on those. optB88-vdW is close kin to rev-vdW-DF2, so their agreement shows little. RPBE has no dispersion, and can leave a molecule unbound on those structures, which acts as a false barrier to its landing, so its kinetics means little for bulky precursors.", "network": "The steps were listed by rule: the loss of each ligand, the scissions of small fragments, chosen transfers of H and of ligands, and the ways to volatile products. A step outside that list may be faster. A metal complex or silane that any of our cycles doses is taken only in the pose in which it lands, even where a step makes it on the face. Some have a form that is lower by 0.2 to about 2 eV, so such a step can be far too slow. No step here joins C* to C2*, which can matter. ", "rates": "Harmonic transition-state theory, on the adsorbates' own modes less a saddle's lowest, with those under 50 cm⁻¹ raised to that, and ideal gases with their full entropy. There's no tunnelling, and equivalent paths count once. Diffusion and a molecule's landing in its adsorbed state are assumed to have no barrier. An atom joins or leaves a solid, with no barrier, as a bare adatom. On a flat face a lone one usually lies well above the solid, so the last ligand may leave more easily at a real step or island. A metal atom can also do so with one of the face's O, as at a kink, and in a further run with one halogen. Either can give etching, which may or may not be real. Where DFT's layers of a compound film's own elements, or of Al or Zn, gather into islands, atoms also pass straight between those and the solids, which can speed etching as well as growth, though a step's values are a lone adatom's. Other atoms first have to leave theirs.", "simulation": "Our own mean-field rate equations, with 15 sites a nm² and nothing fitted to measurements, ran from the clean face for up to 100 cycles. Residues can go on building up for thousands, so even a growth that isn't marked as still changing may later fall, or stop. By-products never return, one with a metal, Si or B but no C or H leaves no faster than its vapour pressure in that functional allows (where it isn't also a reactant, and the calculated solids and 100 Pa of O2 can make it up; RPBE's is often many powers of ten above the others', and can give false etching), and the face keeps its structure. In a cycle, residues stay on top and block the face, and a solid that their chemical potentials favour is only noted. The precursor was also run by itself, on the steps that all its cycles on this face share, and once more with its metal's carbides, nitrides, oxides and phosphides free to grow and one atomic layer of the film within reach. Any carbon of its own can also become graphite, with no barrier, in a third such run, and in no other. In those three its own O, and its N except on a nitride, are crowded as its other fragments are. No other solid has a surface of its own, so the model can miss the growth of an oxide that ends a real window. The cycles ended sooner only where they repeated exactly, or were very slow to integrate. Any others are marked as still changing if their deposit varied by over 5% plus 0.005 atoms a nm² in the last 30, unless they swing. A swing's mean can depend on the time steps. The metal and each calculated compound of the film's two elements can grow, with no barrier to nucleation or to mixing, though a bare metal atom reaches a compound only through its pure solid, and one atomic layer of the earlier film can react in each cycle, or in the whole of a reactant's run by itself. Many windows rest on that depth. Si or B that nothing takes up stays adsorbed, so its dose limits itself by assumption. Bare foreign adatoms that are under 1e-20 a site name no solid, unless the face also holds islands of them, or bare carbon chains. A gas whose solids weren't calculated is assumed to have another halide's vapour pressure: RuCl3 takes RuI3's. In rev-vdW-DF2 at 300 °C, 37 pairs of one metal's like chlorides, bromides and iodides, of which at least one was under 100 Pa, differed by a mean 0.8 powers of ten (6% of the free energy of vaporisation), and Mo's and Rh's fluorides by up to 4.", "crowding": "A fragment's binding weakens as in DFT's layers of it, or of one with the same two or more atoms other than H, and steeply beyond the densest, which a small cell can make too sharp for a large ligand. Any other, and NH3, is raised by the layer's spreading pressure times its van der Waals footprint, and if it's volatile by at most its binding. Any attraction in DFT's layers is left out, unless single atoms gather into islands. A gas with a calculated vapour pressure counts as volatile above 1e-4 Pa, a sharp switch that can itself start or stop the growth. Only this cycle's own layers lend their curves, so another cycle on this face may crowd the same fragment differently. A molecule that may lie on top of the layer takes almost no room, so one that evaporates slowly can pile up past a layer. A metal complex's saddle is raised as its reactants are, and any other by the mean of its two sides. There are no hydrogen bonds between unlike species, so NH3 and H2O are hindered too much. In 5678 of our rev-vdW-DF2 calculations of a fragment or a saddle in a layer of another, made after this rule was chosen, the mean rise was 0.52 eV, and 0.80 eV by this rule, whose mean error was 0.50 eV (77% of the rises' mean size). 40% of those layers were of O, CO, Cl or F, and 75% on pure metals. A full layer can jam, since a step's products need their whole size in it, which can give a false lack of growth. Growth can be very sensitive to those sizes: making one residue 7% smaller cut one cycle's a hundredfold, and giving fragments that differ only in H their own sizes, in place of one, moved some onsets by over 200 K, in several functionals alike. The model also assumes that H crowds only H, that bare metal atoms crowd only each other, that a co-reactant's own O, N, halogen, Si, B, Al or Zn species crowd only each other (but for O beside a halide or oxide precursor), and that all the rest crowd each other. In DFT's layers those groups do crowd each other. The assumption stands in for a real layer's defects and for reactions on top of it, so the groups' amounts can add up to more than a real face holds. One further run has a single group."}, "checks_against_measurements": ["This model missed our pass mark against published processes (70% of each outcome right, and temperatures within 50 K, better than guessing their median and 75% in order). So did an earlier version, whose cases guided its changes. It ran at its own doses, on flat faces, and is fitted to no case, but wasn't built blind to any. Growth counted, self-limited or not, at any temperature that the paper tried, unless one foreign solid stayed favoured. The figures are rev-vdW-DF2's. Its new cases are too few for a pass. Of 6 processes that grew the metal, it grew it in 3, but all of those are just old cases with one more dose. In 6 that grew an oxide or a nitride, it grew no metal, but nothing else either. For 7 precursors, its temperatures of decomposition were a mean 219 K from the published ones (42% of the absolute temperature; +162 K with its sign), or 120 K (23%; +40 K) if their carbon can become graphite, against 85 K for guessing their median. Many of the published ones are only upper bounds, and one is disputed. On the old cases, which are no test of the changes, it grew the metal in 19 of the 24 that did (RPBE in 4, and rev-vdW-DF2 in 2 if every adsorbate crowds every other), and wrongly in 3 of the 11 that didn't. It was off by 78 K (16%; +58 K) in 18 lowest reported temperatures of growth, against 47 K for guessing, and by 267 K (50%; +255 K) in 8 of decomposition, or 126 K (24%; +37 K) with graphite, against 86 K. Temperatures outside 50 to 650 °C count as those ends, and without graphite 9 of the 15 precursors didn't decompose below 650 °C. Most of the processes that grew the metal burn the ligands of Ru, Rh or Ir, and none confirms the model's growth from a chloride, or of a silicide or an aluminide.", "Against the tabulated enthalpies of 26 whole reactions of 12 precursors (halides, carbonyls and RuO₄), for each molecule of precursor, the mean absolute error was 1.57 eV (47% of the mean size) in rev-vdW-DF2, 1.59 (47%) in r²SCAN+rVV10, 1.94 (57%) in optB88-vdW and 1.76 (52%) in RPBE. Every one was too far uphill in every method, so the methods' spread doesn't show this error. VASP repeated three of them in all but RPBE, and was a further 0.05 to 0.36 eV uphill (2% to 13% of the error). In rev-vdW-DF2, 93 differences between them of over 0.3 eV (5.1 on average) were 15% off, and 95% had the right sign. So rev-vdW-DF2 missed our pass mark (0.5 eV and 15%). For 3 that burn two precursors' ligands, the mean absolute error was 5.53 eV (8.9% of the mean size) in rev-vdW-DF2, 4.46 (7.1%) in r²SCAN+rVV10, 5.67 (9.1%) in optB88-vdW and 4.88 (7.8%) in RPBE. So rev-vdW-DF2 missed our pass mark (the same).", "Against 15 barriers of small molecules on Ru, Rh, Ir and NiAl, derived from measurements (three are those of functionals that match molecular beams, one of them RPBE), the mean absolute error was 0.41 eV (46% of the mean size) in rev-vdW-DF2, 0.50 (55%) in r²SCAN+rVV10, 0.35 (39%) in optB88-vdW and 0.16 (18%) in RPBE. On average rev-vdW-DF2 put the 7 from the gas 0.56 eV (77%) too low, the 5 splittings on the surface 0.29 eV (31%) too low and the 3 recombinations 0.28 eV (22%) too high. In rev-vdW-DF2, 29 differences between them of over 0.2 eV (0.87 on average) were 58% off, and 86% had the right sign. So rev-vdW-DF2 missed our pass mark (0.2 eV and 25%, with differences under 50% off and 85% right in sign). RPBE met it. Trends between faces are barely tested. No measured case had a halogen, a precursor or a large ligand, or was on Mo or a silicide.", "Against 9 binding energies of H, O and small molecules on Ru, Rh and Ir, derived from measurements, the mean absolute error was 0.33 eV (29% of the mean size) in rev-vdW-DF2, 0.49 (43%) in r²SCAN+rVV10, 0.33 (29%) in optB88-vdW and 0.29 (25%) in RPBE. In rev-vdW-DF2, all of them were too strong. RPBE's error is mostly that of NH₃ and two alkanes, which it binds too weakly or not at all. In rev-vdW-DF2, 7 differences between them of over 0.2 eV (0.61 on average) were 25% off, and 100% had the right sign. So rev-vdW-DF2 missed our pass mark (0.2 eV and 25%, with differences under 50% off and 85% right in sign). Trends between faces are barely tested. No measured case had a halogen, a precursor or a large ligand, or was on Mo or a compound."], "this_network": {"fragments": 70, "steps": {"with a saddle": 111, "with no saddle on their lowest proposed path": 1, "with an estimated top": 2, "dropped, since a fragment of theirs falls apart by itself": 1}, "layers": 16}, "how_steps_are_given": "Each functional's list is the reaction energy and the barrier (electronic, in eV), and log10 of the rate constant per second at 200, 300 and 400 °C. All are for the bare face, and count from reactants that lie apart, so crowding changes them. A rate is the constant times each reactant's coverage, and a landing's is for one site at its dose's pressure. The bonds and the prefactor are rev-vdW-DF2's, and the prefactor goes with the electronic barrier at 300 °C. The lists of fastest steps rank only scissions, chosen transfers and desorption, and not additions or most other reverse steps, which may be faster.", "cycle": {"simulation": "rev-vdW-DF2's at 225 °C", "outcome": "self-limited growth, off the film's composition, with solid C favoured; a dose converts or removes nearly all of the main solid within reach, so the amounts may depend on that assumed depth", "its last cycle's balance for each Ru atom, to two figures, without traces but with side reactions, which an endless supply of gas can make huge": "0.081 [RuCl2(CO)3]2(g) + 0.84 RuCl2(CO)3(g) + 2.2 SiH3CH3(g) → 0.5 Ru2Si3(s) + 0.22 SiCl3CH3(g) + 0.27 SiHCl3(g) + 0.22 SiCl2(g) + 0.99 C2H2(g) + 3 CO(g) + 5.1 H2(g) + 0.098 HCl(g)", "route": "One closed route along that cycle's net flows, for one unit of Ru2Si3. Others run beside it, so its net reaction needn't be the balance.", "net": {"reaction": "2 RuCl2(CO)3(g) + 13/3 SiH3CH3(g) → Ru2Si3(s) + 4/3 SiCl3CH3(g) + 3/2 C2H2(g) + 6 CO(g) + 19/2 H2(g)", "electronic energy, and free energy at 200, 300 and 400 °C with each gas at 1 bar, in eV": {"rev-vdW-DF2": [3.38, -4.59, -6.0, -7.42], "r²SCAN+rVV10": [4.11, -3.86, -5.27, -6.69], "optB88-vdW": [3.78, -4.19, -5.6, -7.02], "RPBE": [3.92, -4.05, -5.46, -6.88]}, "agreement": "The functionals agree on the sign at 300 °C, where they differ by up to 0.73 eV, or 13% of its mean size.", "by_other_methods": {"about": "Enthalpy at 298 K, partly from measurement. The gases and the solid's free atoms are in each method, in Gaussians, with rev-vdW-DF2's vibrations. The atoms condense by their elements' measured enthalpies of sublimation (CRC Handbook, 2000), and a compound forms from its elements in rev-vdW-DF2. It has no spin–orbit coupling, whose lowering of a heavy atom would put deposition further downhill. No rate or simulation uses it. Against the tabulated enthalpies of 12 reductions of gaseous halides and oxides by H₂, the mean absolute error was 0.46 eV (20% of the mean size) in ωB97M-V, 0.55 (23%) in ωB97M(2) and 0.35 (15%) in CCSD(T). So ωB97M-V missed our pass mark (0.5 eV and 15%). On the 26 reactions by which the slabs' methods were checked, the mean absolute error was 0.72 eV (21% of the mean size) in ωB97M-V, 0.85 (25%) in ωB97M(2) and 0.32 (9.4%) in CCSD(T). On the 3 that burn ligands, the mean absolute error was 1.68 eV (2.7% of the mean size) in ωB97M-V, 1.68 (2.7%) in ωB97M(2) and 0.32 (2.1%) in CCSD(T) (on the 1 that gave a value). No scored case had Rh or Ir.", "enthalpy_at_25_°C_eV": {"CCSD(T)": -0.16, "ωB97M-V": -0.23, "ωB97M(2)": 1.06}}}, "doses": [{"dose": "[RuCl2(CO)3]2", "sum": "2 RuCl2(CO)3(g) + 4/3 SiCH3* + 2 Si* → 2 RuSi(s) + 4/3 SiCl3CH3(g) + 6 CO(g)", "steps": [{"step": "RuCl2(CO)3(g) → RuCl2(CO)3*", "times": "2", "rev-vdW-DF2": [-3.15, 0.0, 1.3, 2.9, 3.6], "r²SCAN+rVV10": [-3.37, 0.0, 0.2, 2.0, 3.1], "optB88-vdW": [-3.1, 0.0, 0.9, 2.5, 3.5], "RPBE": [-1.18, 0.0, 3.7, 3.7, 3.6]}, {"step": "RuCl2(CO)3* → RuCl(CO)3* + Cl*", "times": "2", "rev-vdW-DF2": [-0.16, 0.28, 10.1, 10.6, 11.0], "r²SCAN+rVV10": [-0.17, 0.27, 10.2, 10.7, 11.0], "optB88-vdW": [-0.14, 0.28, 10.1, 10.6, 10.9], "RPBE": [-0.24, 0.19, 11.0, 11.4, 11.6], "bonds_at_the_saddle": "Ru–Cl 3.28 Å", "log10_prefactor": 13.0}, {"step": "RuCl(CO)3* → RuCl(CO)2* + CO*", "times": "2", "rev-vdW-DF2": [-0.46, 0.22, 10.6, 11.0, 11.3], "r²SCAN+rVV10": [-0.52, 0.28, 10.0, 10.5, 10.9], "optB88-vdW": [-0.43, 0.22, 10.7, 11.1, 11.4], "RPBE": [-0.65, 0.15, 11.4, 11.7, 11.9], "bonds_at_the_saddle": "Ru–C 3.30 Å", "log10_prefactor": 13.0}, {"step": "RuCl(CO)2* → RuCl(CO)* + CO*", "times": "2", "rev-vdW-DF2": [-0.05, 4.3, 5.7, 6.7], "r²SCAN+rVV10": [-0.1, 0.9, 3.1, 4.7, 5.9], "optB88-vdW": [-0.07, 0.77, 4.5, 5.9, 6.9], "RPBE": [-0.12, 0.92, 2.9, 4.6, 5.8], "bonds_at_the_saddle": "Ru–C 2.48 Å", "log10_prefactor": 12.7}, {"step": "RuCl(CO)* → RuCl* + CO*", "times": "2", "rev-vdW-DF2": [0.25, 0.8, 3.9, 5.4, 6.4], "r²SCAN+rVV10": [0.33, 0.88, 3.1, 4.7, 5.8], "optB88-vdW": [0.24, 0.83, 3.6, 5.1, 6.1], "RPBE": [0.09, 0.98, 2.0, 3.8, 5.1], "bonds_at_the_saddle": "Ru–C 2.41 Å", "log10_prefactor": 12.4}, {"step": "RuCl* → Ru* + Cl*", "times": "2", "rev-vdW-DF2": [0.81, 0.86, 3.4, 5.0, 6.1], "r²SCAN+rVV10": [0.69, 0.73, 4.7, 6.1, 7.0], "optB88-vdW": [0.83, 0.86, 3.4, 5.0, 6.1], "RPBE": [0.95, 0.96, 2.3, 4.1, 5.4], "bonds_at_the_saddle": "Ru–Cl 4.24 Å", "log10_prefactor": 12.5}, {"step": "SiCH3* + Cl* → SiClCH3*", "times": "4/3", "rev-vdW-DF2": [-0.47, 0.0, 11.6, 11.6, 11.6], "r²SCAN+rVV10": [-0.44, 0.03, 11.3, 11.4, 11.4], "optB88-vdW": [-0.55, 0.0, 12.1, 12.0, 11.9], "RPBE": [-0.58, 0.0, 11.7, 11.7, 11.7], "bonds_at_the_saddle": "Si–Cl 2.63 Å", "log10_prefactor": 11.6}, {"step": "SiClCH3* + Cl* → SiCl2CH3*", "times": "4/3", "rev-vdW-DF2": [-0.47, 0.21, 9.7, 10.1, 10.4], "r²SCAN+rVV10": [-0.57, 0.21, 9.7, 10.1, 10.4], "optB88-vdW": [-0.54, 0.2, 9.8, 10.2, 10.5], "RPBE": [-0.51, 0.27, 9.1, 9.6, 10.0], "bonds_at_the_saddle": "Si–Cl 2.77 Å", "log10_prefactor": 12.0}, {"step": "SiCl2CH3* + Cl* → SiCl3CH3*", "times": "4/3", "note": "Its top is the highest of several saddles.", "rev-vdW-DF2": [0.83, 1.49, -3.7, -0.9, 1.0], "r²SCAN+rVV10": [0.75, 1.51, -4.0, -1.2, 0.8], "optB88-vdW": [0.75, 1.46, -3.5, -0.7, 1.2], "RPBE": [0.51, 1.44, -3.2, -0.5, 1.4], "bonds_at_the_saddle": "Si–Cl 2.23 Å", "log10_prefactor": 12.1}, {"step": "SiCl3CH3* → SiCl3CH3(g)", "times": "4/3", "rev-vdW-DF2": [0.48, 0.48, 11.7, 12.4, 12.8], "r²SCAN+rVV10": [0.61, 0.61, 10.3, 11.2, 11.8], "optB88-vdW": [0.53, 0.53, 11.1, 11.9, 12.4], "RPBE": [-0.51, 0.0, 13.0, 13.1, 13.1], "log10_prefactor": 16.5}, {"step": "CO* → CO(g)", "times": "6", "rev-vdW-DF2": [1.77, 1.77, -2.3, 0.8, 3.0], "r²SCAN+rVV10": [1.87, 1.87, -3.4, -0.1, 2.2], "optB88-vdW": [1.72, 1.72, -1.7, 1.3, 3.4], "RPBE": [1.4, 1.4, 1.7, 4.1, 5.7], "log10_prefactor": 16.4}, {"step": "Ru* → Ru(s)", "times": "2", "reaction_energy_eV": {"rev-vdW-DF2": -1.86, "r²SCAN+rVV10": -1.65, "optB88-vdW": -1.77, "RPBE": -1.63}}, {"step": "2/3 Ru(s) + Si* → 1/3 Ru2Si3(s)", "times": "3", "reaction_energy_eV": {"rev-vdW-DF2": -1.12, "r²SCAN+rVV10": -1.31, "optB88-vdW": -1.09, "RPBE": -1.26}}, {"step": "Ru2Si3(s) → 2 RuSi(s) + Si*", "reaction_energy_eV": {"rev-vdW-DF2": 0.74, "r²SCAN+rVV10": 0.75, "optB88-vdW": 0.87, "RPBE": 0.83}}]}, {"dose": "SiH3CH3", "sum": "2 RuSi(s) + 13/3 SiH3CH3(g) → Ru2Si3(s) + 3/2 C2H2(g) + 4/3 SiCH3* + 19/2 H2(g) + 2 Si*", "steps": [{"step": "SiH3CH3(g) → SiH3CH3*", "times": "13/3", "rev-vdW-DF2": [-1.65, 0.0, 5.1, 5.0, 5.0], "r²SCAN+rVV10": [-1.86, 0.0, 5.1, 5.0, 5.0], "optB88-vdW": [-1.47, 0.0, 5.1, 5.0, 5.0], "RPBE": [-0.89, 0.0, 5.1, 5.0, 5.0]}, {"step": "SiH3CH3* → SiH2CH3* + H*, with no saddle by assumption", "times": "13/3", "note": "Many starts of SiH3CH3* fell apart as they relaxed on the learned potential PET-MAD, so the simulation lets it split and rejoin with no saddle, beside any path that has one. DFT didn't test that.", "reaction_energy_eV": {"rev-vdW-DF2": 0.02, "r²SCAN+rVV10": 0.06, "optB88-vdW": -0.01, "RPBE": 0.04}}, {"step": "SiH2CH3* → SiHCH3* + H*", "times": "13/3", "rev-vdW-DF2": [0.23, 0.56, 8.3, 9.2, 9.9], "r²SCAN+rVV10": [0.17, 0.54, 8.5, 9.4, 10.0], "optB88-vdW": [0.32, 0.68, 7.0, 8.1, 9.0], "RPBE": [0.3, 0.66, 7.2, 8.3, 9.1], "bonds_at_the_saddle": "Si–H 3.38 Å", "log10_prefactor": 14.1}, {"step": "SiHCH3* → SiCH3* + H*", "times": "13/3", "rev-vdW-DF2": [0.04, 0.36, 10.5, 11.1, 11.6], "r²SCAN+rVV10": [0.08, 0.45, 9.6, 10.3, 10.9], "optB88-vdW": [0.04, 0.39, 10.3, 10.9, 11.4], "RPBE": [0.04, 0.39, 10.3, 10.9, 11.4], "bonds_at_the_saddle": "Si–H 3.44 Å", "log10_prefactor": 14.3}, {"step": "SiCH3* → CH3* + Si*", "times": "3", "rev-vdW-DF2": [0.99, 1.44, -3.1, -0.5, 1.4], "r²SCAN+rVV10": [1.19, 1.65, -5.4, -2.4, -0.2], "optB88-vdW": [0.97, 1.41, -2.8, -0.2, 1.6], "RPBE": [1.21, 1.68, -5.7, -2.6, -0.4], "bonds_at_the_saddle": "C–Si 2.91 Å", "log10_prefactor": 12.2}, {"step": "2 RuSi(s) + Si* → Ru2Si3(s)", "reaction_energy_eV": {"rev-vdW-DF2": -0.74, "r²SCAN+rVV10": -0.75, "optB88-vdW": -0.87, "RPBE": -0.83}}, {"step": "CH3* → CH2* + H*", "times": "3", "rev-vdW-DF2": [0.42, 0.7, 5.7, 6.7, 7.5], "r²SCAN+rVV10": [0.35, 0.63, 6.4, 7.3, 8.0], "optB88-vdW": [0.51, 0.82, 4.4, 5.6, 6.5], "RPBE": [0.71, 0.94, 3.1, 4.6, 5.6], "bonds_at_the_saddle": "C–H 1.61 Å", "log10_prefactor": 12.9}, {"step": "CH2* → CH* + H*", "times": "3", "rev-vdW-DF2": [0.05, 0.24, 11.1, 11.5, 11.7], "r²SCAN+rVV10": [0.11, 0.29, 10.6, 11.0, 11.3], "optB88-vdW": [0.05, 0.27, 10.8, 11.2, 11.5], "RPBE": [0.11, 0.28, 10.7, 11.2, 11.5], "bonds_at_the_saddle": "C–H 1.60 Å", "log10_prefactor": 13.6}, {"step": "2 CH* → C2H2*", "times": "3/2", "rev-vdW-DF2": [-0.45, 0.74, 5.1, 6.5, 7.5], "r²SCAN+rVV10": [-0.54, 0.74, 5.1, 6.5, 7.5], "optB88-vdW": [-0.45, 0.76, 4.9, 6.3, 7.3], "RPBE": [-0.65, 0.67, 5.8, 7.1, 8.0], "bonds_at_the_saddle": "C–C 1.99 Å", "log10_prefactor": 13.0}, {"step": "C2H2* → C2H2(g)", "times": "3/2", "rev-vdW-DF2": [1.87, 1.87, -1.9, 1.5, 3.8], "r²SCAN+rVV10": [2.08, 2.08, -4.2, -0.4, 2.2], "optB88-vdW": [1.77, 1.77, -0.8, 2.3, 4.5], "RPBE": [1.11, 1.11, 6.2, 8.1, 9.5], "log10_prefactor": 17.9}, {"step": "2 H* → H2*", "times": "19/2", "rev-vdW-DF2": [0.1, 0.2, 10.9, 11.2, 11.5], "r²SCAN+rVV10": [0.07, 0.17, 11.2, 11.5, 11.7], "optB88-vdW": [0.12, 0.24, 10.4, 10.8, 11.2], "RPBE": [0.05, 0.16, 11.3, 11.6, 11.8], "bonds_at_the_saddle": "H–H 1.32 Å", "log10_prefactor": 12.9}, {"step": "H2* → H2(g)", "times": "19/2", "rev-vdW-DF2": [0.35, 0.35, 11.5, 12.1, 12.4], "r²SCAN+rVV10": [0.48, 0.48, 10.1, 10.9, 11.4], "optB88-vdW": [0.26, 0.26, 12.5, 12.8, 13.1], "RPBE": [0.13, 0.13, 13.0, 13.1, 13.1], "log10_prefactor": 15.1}]}]}, "competing_reactions": {"fastest_steps_of_each_reactant_and_ligand": {"RuCl2(CO)3*": [{"step": "RuCl2(CO)3* → RuCl(CO)3* + Cl*", "values": "as above"}, {"step": "RuCl2(CO)3* + Si* → RuCl(CO)3* + SiCl*", "rev-vdW-DF2": [-0.87, 0.4, 8.5, 9.2, 9.7], "r²SCAN+rVV10": [-1.03, 0.46, 7.8, 8.7, 9.3], "optB88-vdW": [-0.86, 0.37, 8.9, 9.5, 10.0], "RPBE": [-1.24, 0.41, 8.5, 9.2, 9.7], "bonds_at_the_saddle": "Ru–Cl 2.79 Å, Cl–Si 2.49 Å", "log10_prefactor": 12.8}, {"step": "RuCl2(CO)3* → RuCl2(CO)2* + CO*", "rev-vdW-DF2": [-0.83, 0.51, 7.1, 8.1, 8.8], "r²SCAN+rVV10": [-0.89, 0.48, 7.5, 8.4, 9.0], "optB88-vdW": [0.44, 7.8, 8.7, 9.3], "RPBE": [-0.83, 0.35, 8.8, 9.5, 9.9], "bonds_at_the_saddle": "Ru–C 2.57 Å", "log10_prefactor": 12.6}, {"step": "RuCl2(CO)3* → RuCl2(CO)3(g)", "rev-vdW-DF2": [3.15, 3.15, -14.6, -8.9, -4.9], "r²SCAN+rVV10": [3.37, 3.37, -17.0, -10.8, -6.5], "optB88-vdW": [3.1, 3.1, -14.0, -8.4, -4.5], "RPBE": [1.18, 1.18, 6.4, 8.4, 9.9], "log10_prefactor": 18.8}], "SiH3CH3*": [{"step": "SiH3CH3* → SiH2CH3* + H*, with no saddle by assumption", "values": "as above"}, {"step": "SiH3CH3* → SiH2CH3* + H*", "rev-vdW-DF2": [0.02, 0.36, 10.0, 10.6, 11.1], "r²SCAN+rVV10": [0.06, 0.45, 9.1, 9.9, 10.4], "optB88-vdW": [-0.01, 0.36, 10.0, 10.6, 11.1], "RPBE": [0.04, 0.4, 9.5, 10.2, 10.7], "bonds_at_the_saddle": "Si–H 3.26 Å", "log10_prefactor": 13.8}, {"step": "SiH3CH3* → SiH3CH3(g)", "rev-vdW-DF2": [1.65, 1.65, -0.8, 2.2, 4.2], "r²SCAN+rVV10": [1.86, 1.86, -3.0, 0.4, 2.7], "optB88-vdW": [1.47, 1.47, 1.2, 3.8, 5.6], "RPBE": [0.89, 0.89, 7.3, 8.9, 10.0], "log10_prefactor": 16.7}], "CO*": [{"step": "CO* → CO(g)", "values": "as above"}, {"step": "CO* → C* + O*", "rev-vdW-DF2": [0.97, 2.82, -17.4, -12.3, -8.6], "r²SCAN+rVV10": [0.8, 2.87, -17.9, -12.6, -9.0], "optB88-vdW": [0.95, 2.78, -16.9, -11.9, -8.3], "RPBE": [1.68, 3.33, -22.9, -16.8, -12.5], "bonds_at_the_saddle": "C–O 1.84 Å", "log10_prefactor": 12.5}]}, "the_precursor_alone": {"about": "One dose and purge of the precursor on the clean face at 400 °C, in rev-vdW-DF2's simulation.", "gases_given_off_less_taken_up_per_nm2": {"CO(g)": 130, "RuCl2(CO)3(g)": -44, "Cl2(g)": 25, "SiCl4(g)": 7.5, "[RuCl2(CO)3]2(g)": -0.31, "RuCl3(g)": 0.032}, "left_on_each_nm2": {"Cl*": 8.2}, "doubt": "For its gases to leave at 400 °C, the model's crowding has to weaken their binding: Cl2's by at least 1.1 eV. On a real face they may stay, or react in another way.", "one_of_its_routes": "RuCl2(CO)3(g) → Ru(s) + Cl2(g) + 3 CO(g)", "steps": [{"step": "RuCl2(CO)3(g) → RuCl2(CO)3*", "values": "as above"}, {"step": "RuCl2(CO)3* → RuCl2(CO)2* + CO*", "values": "as above"}, {"step": "RuCl2(CO)2* → RuCl2(CO)* + CO*", "note": "In DFT further bonds parted beyond its top.", "rev-vdW-DF2": [0.02, 0.74, 5.3, 6.6, 7.6], "r²SCAN+rVV10": [-0.06, 4.7, 6.2, 7.2], "optB88-vdW": [0.02, 0.72, 5.5, 6.8, 7.7], "RPBE": [-0.31, 0.64, 6.2, 7.5, 8.3], "bonds_at_the_saddle": "Ru–C 2.99 Å", "log10_prefactor": 13.1}, {"step": "RuCl2(CO)* → RuCl2* + CO*", "rev-vdW-DF2": [-0.17, 0.99, 2.3, 4.1, 5.4], "r²SCAN+rVV10": [-0.16, 1.16, 0.5, 2.6, 4.1], "optB88-vdW": [-0.18, 0.99, 2.3, 4.1, 5.4], "RPBE": [-0.16, 1.12, 0.9, 2.9, 4.4], "bonds_at_the_saddle": "Ru–C 2.13 Å", "log10_prefactor": 12.8}, {"step": "RuCl2* → RuCl* + Cl*", "rev-vdW-DF2": [0.56, 3.4, 5.1, 6.3], "r²SCAN+rVV10": [0.65, 0.88, 3.9, 5.5, 6.7], "optB88-vdW": [0.55, 0.89, 3.7, 5.4, 6.6], "RPBE": [0.38, 0.87, 4.0, 5.6, 6.7], "bonds_at_the_saddle": "Ru–Cl 3.66 Å", "log10_prefactor": 13.2}, {"step": "RuCl* → Ru* + Cl*", "values": "as above"}, {"step": "CO* → CO(g)", "times": "3", "values": "as above"}, {"step": "2 Cl* → Cl2(g)", "note": "No minimum was found for Cl2*, whose pieces stand for it.", "rev-vdW-DF2": [3.25, 3.25, -19.3, -13.4, -9.3], "r²SCAN+rVV10": [3.52, 3.52, -22.2, -15.8, -11.3], "optB88-vdW": [3.24, 3.24, -19.2, -13.3, -9.2], "RPBE": [2.45, 2.45, -10.7, -6.3, -3.2], "log10_prefactor": 15.2}, {"step": "Ru* → Ru(s)", "values": "as above"}]}, "by_thermodynamics": {"about": "Each reactant's most favourable overall reaction by itself or with the film, whatever its rate, among the calculated solids and this network's gases, by rev-vdW-DF2's free energy at 300 °C.", "[RuCl2(CO)3]2": {"reaction": "4 RuSi(s) + [RuCl2(CO)3]2(g) → 3 SiO2(s) + 6 Ru(s) + 6 C(s) + SiCl4(g)", "electronic energy, and free energy at 200, 300 and 400 °C with each gas at 1 bar, in eV": {"rev-vdW-DF2": [-14.03, -12.64, -12.37, -12.09], "r²SCAN+rVV10": [-14.93, -13.54, -13.28, -12.99], "optB88-vdW": [-15.08, -13.7, -13.43, -13.15], "RPBE": [-10.57, -9.18, -8.91, -8.63]}, "agreement": "The functionals agree on the sign at 300 °C, where they differ by up to 4.52 eV, or 38% of its mean size."}, "SiH3CH3": {"reaction": "2 RuSi(s) + SiH3CH3(g) → Ru2Si3(s) + H2(g) + CH4(g)", "electronic energy, and free energy at 200, 300 and 400 °C with each gas at 1 bar, in eV": {"rev-vdW-DF2": [-1.07, -1.46, -1.54, -1.63], "r²SCAN+rVV10": [-1.32, -1.41, -1.49], "optB88-vdW": [-1.06, -1.45, -1.53, -1.62], "RPBE": [-0.89, -1.28, -1.36, -1.45]}}}, "decomposition_in_the_gas": {"method": "Single points in Gaussian bases in our DFT code, on PBE0-D3(BJ) structures, for the single steps that a search with the learned potential OrbMol-v2 found likeliest. Saddles have transition-state theory's rates, and bonds that break without one a ceiling, from rejoining at every collision. The rates are for 10 Pa of the vapour in 100 Pa of N2, and are forward ones alone, so less is lost where the products rejoin. Surfaces, chains and routes of several steps aren't counted, and can be far faster. Against 5 measured rates of silanes' and aluminium alkyls' eliminations at high pressure, the rates were off by a mean factor of 18.1 in ωB97M-V, 19.8 in PBE0-D3(BJ) and 86.0 in r²SCAN-D4. As free-energy barriers, in ωB97M-V, 8 differences between them of over 0.2 eV (0.68 on average) were 29% off, and 100% had the right sign. So ωB97M-V missed our pass mark (tenfold, with differences under 50% off and 85% right in sign). No transition metal's rate was checked, nor the slowing at low pressure. These rates aren't in the simulation.", "[RuCl2(CO)3]2": {"fastest_at_400_°C": "Ru2Cl4(CO)6 → Ru2Cl4(CO)5 + CO", "doubts": ["Some of these results are doubtful; see the notes after them."], "log10 of a ceiling on the calculated channels' forward rate per second at 200, 300 and 400 °C": {"ωB97M-V": [6.9, 6.8, 6.8], "PBE0-D3(BJ)": [6.9, 6.8, 6.4], "r²SCAN-D4": [6.8, 6.8, 6.2], "ωB97M(2)": [6.9, 6.8, 6.8], "CCSD(T)": [6.9, 6.8, 6.8]}, "note": "The rate also counts the bridged molecule's own channels, which fade as it splits, so it can fall with temperature.", "notes_on_the_results": {"doubts": ["The splitting of Ru2Cl4(CO)6 isn't counted as decomposition. In ωB97M-V, under 0.1% of the formula units in 10 Pa are single RuCl2(CO)3 at 100 °C, and 6.03% at 400 °C. The total lacks their reactions with each other, and the oligomers' own channels, but for a neutral ligand's loss."]}}, "SiH3CH3": {"fastest_at_400_°C": "SiH3CH3 → SiHCH3 + H2", "doubts": ["This molecule is one of the check's. At 915 °C and high pressure, ωB97M-V's rate for single molecules is 1.8 times too slow."], "log10 of the calculated channels' forward rate per second at 200, 300 and 400 °C": {"ωB97M-V": [-14.1, -9.2, -5.7], "PBE0-D3(BJ)": [-12.9, -8.2, -4.9], "r²SCAN-D4": [-12.6, -7.9, -4.7], "ωB97M(2)": [-15.1, -10.0, -6.4], "CCSD(T)": [-14.6, -9.5, -6.0]}}}}, "simulated_growth": {"about": "Simulated every 25 °C. Growth is the metal's atoms a nm² in the last cycle, and counts from 0.15. It's unlimited, as in chemical vapour deposition, if it's over 30 or if a dose of the precursor by itself still deposits over a quarter as much after 200 to 1,900 s of it, on the shared steps, which lack any traps or routes that this cycle's add. That deposit may then still be changing, by tenfold or more. What one reactant deposits otherwise is named at about that share, and etching is a net loss of the metal. Such rates assume an endless supply of gas. Self-limited growth needn't be saturated, since the cycle may clear the residues that stop a reactant by itself. A window is where growth is self-limited, the metal's share of the deposit is within 9 at.% of the film's, the precursor doesn't go on depositing with its residues, and no foreign solid is named. One is named only if it's favoured at the end of every dose (in unlimited growth, of the precursor's), among the elements and the incomplete set of compounds, nearly all binary, that were calculated. The face also has to hold over one atom a nm² of each of its foreign elements, even if only in whole ligands, so a solid may be favoured within a window too. Of several, the one that gains most for each of its atoms is named, though another may be more stable. Where the cycles swing, and no solid passes that test in all of them, one that passes it in over half of them is named. Wherever growth passed those tests as self-limited, up to five cycles were also run with the precursor's dose 100 times as long, and likewise with that of any co-reactant with Al or Zn. The precursor's part of a deposit is its metal, and that co-reactant's is all the rest. Unless that part was then under 4.5 atoms a nm², or under 7.5 times the usual growth, whole runs followed with the dose 10 and 100 times as long, and one that swings gives its mean. A rise from one length to the next is steep if each usual dose's length adds over 0.15 atoms a nm², and over a quarter of the usual growth. Growth doesn't count as self-limited where that part passes 45 atoms a nm² (80 for the precursor on a metal, with a co-reactant of Si or B, or with one of Al or Zn where the precursor alone deposits under 0.15) with or after a steep rise, even if it then levels off. Where the hundredfold dose gave under 45, but over 13.5 and over 22.5 times the usual growth, a dose 1,000 times as long was run too, which counts only if its own rise is steep. All those runs start from the clean face, which a longer dose can poison sooner, so a rise can be missed. The amounts are given up to 400 °C, and not for the further runs. All four functionals put every checked deposition from a halide, a carbonyl or RuO4 too far uphill, by about half of its enthalpy's mean size, so a lack of growth, or etching, may be false even where they agree.", "doubt": "Any metal from the precursor by itself grows at this compound face's rates, though it would soon cover the face, so such growth may be false. The precursor's carbon has no sink in the model's main runs, so any that stays shuts the face, and limits the growth by assumption. A lack of deposition by the precursor alone, or a window's upper end, is therefore no sign that it's stable. In the other limit, if its carbon can also become graphite with no barrier, which may be too easy, the precursor alone first goes on depositing at 300 °C in rev-vdW-DF2. Only bare C atoms and chains become graphite, so any other fragments can jam the face, and delay that by over 100 K. RuCl3 (which is assumed to be as volatile as RuI3) leaves as fast as its vapour pressure in the model allows at 400 to 525 °C in rev-vdW-DF2; 350 to 550 °C in r²SCAN+rVV10; 425 to 550 °C in optB88-vdW. That rate is an upper bound, and the pressure can be several powers of ten off, so any etching, onset or end of growth there is unsure. At 100 °C in r²SCAN+rVV10 the cycles don't settle, but swing, and their mean is given. Such swings need the model's uniform layer, and may not be real. In rev-vdW-DF2 at 225 to 400 °C a dose converts or removes nearly all of the main solid in the one layer within reach, so with a deeper reach it might go on.", "rev-vdW-DF2": {"outcomes": {"50 to 75 °C": "no growth of RuSi, with solid C favoured", "100 to 200 °C": "self-limited growth, off the film's composition, with solid C favoured", "225 to 325 °C": "self-limited growth, off the film's composition, with solid C favoured; a dose converts or removes nearly all of the main solid within reach, so the amounts may depend on that assumed depth", "350 to 400 °C": "unlimited growth, off the film's composition, with solid C favoured; a dose converts or removes nearly all of the main solid within reach, so the amounts may depend on that assumed depth", "425 to 650 °C": "unlimited growth, off the film's composition, with solid C favoured"}, "°C": [100, 150, 200, 250, 300, 350, 400], "Ru in a cycle": [0.39, 8.9, 9.9, 12, 14, 33, 54], "Si in a cycle": [0.0063, 0.21, 5.3, 18, 21, 49, 81], "Ru from the precursor alone, with no sink for its carbon": [0, 0, 0.027, 0.028, 0.59, 5.2, 28], "Ru from the precursor alone, if its residues can form solids, and its carbon graphite, with no barrier": [0, 0, 0.027, 0.028, 0.59, 5.2, 28], "atoms a nm² in a cycle with longer doses of [RuCl2(CO)3]2": {"100 °C": {"times as long": [1, 10, 100], "Ru": [0.39, 2.9, 9.6], "Si": [0.0063, 0.0086, 0.011]}}, "C left in broken ligands by its first dose": [0, 0, 0, 0, 0, 0, 0], "at_75_°C_where_the_cycles_give_no_growth": {"left_on_each_nm2": {"SiCH3*": 6.5, "RuCl(CO)2*": 2.4, "RuCl(CO)*": 0.33, "RuCl2(CO)2*": 0.1}, "most_limiting_step": "CO* → CO(g), in the dose and purge of [RuCl2(CO)3]2. Its barrier on the bare face is 1.77 eV. Made ten times faster both ways, it raises the growth a few cycles later from 0.027 to 0.11, the most of 9 tried that pile up no residue. Over the last 20 of 200 more cycles the mean growth is 0.12 with that haste, and 0.028 without."}}, "r²SCAN+rVV10": {"outcomes": {"50 to 100 °C": "no growth of RuSi, with solid C favoured", "125 to 250 °C": "self-limited growth, off the film's composition, with solid C favoured", "275 °C": "self-limited growth, with solid C favoured; a dose converts or removes nearly all of the main solid within reach, so the amounts may depend on that assumed depth", "300 to 375 °C": "self-limited growth, off the film's composition, with solid C favoured; a dose converts or removes nearly all of the main solid within reach, so the amounts may depend on that assumed depth", "400 to 450 °C": "unlimited growth, off the film's composition, with solid C favoured; a dose converts or removes nearly all of the main solid within reach, so the amounts may depend on that assumed depth", "475 to 650 °C": "unlimited growth, off the film's composition, with solid C favoured"}, "°C": [100, 150, 200, 250, 300, 350, 400], "Ru in a cycle": [0.14, 5.5, 9.7, 10, 12, 16, 43], "Si in a cycle": [0, 0.011, 0.53, 4.3, 18, 23, 64], "Ru from the precursor alone, with no sink for its carbon": [0.0099, 0, 0, 0.018, 0.17, 2.1, 10], "Ru from the precursor alone, if its residues can form solids, and its carbon graphite, with no barrier": [0.0099, 0, 0, 0.018, 0.17, 2.1, 10], "atoms a nm² in a cycle with longer doses of [RuCl2(CO)3]2": {"375 °C": {"times as long": [1, 10, 100], "Ru": [22, 59, 230], "Si": [33, 89, 340]}}, "where_the_layer_swings_from_cycle_to_cycle_so_that_the_last_ones'_mean_is_given": "100 °C", "C left in broken ligands by its first dose": [0, 0, 0, 0, 0, 0, 0], "at_100_°C_where_the_cycles_give_no_growth": {"left_on_each_nm2": {"SiCH3*": 6.5, "RuCl(CO)2*": 2.4, "RuCl(CO)*": 0.34, "RuCl2(CO)2*": 0.13}}}, "optB88-vdW": {"outcomes": {"50 to 75 °C": "no growth of RuSi, with solid C favoured", "100 to 175 °C": "self-limited growth, off the film's composition, with solid C favoured", "200 °C": "self-limited growth, with solid C favoured", "225 to 300 °C": "self-limited growth, off the film's composition, with solid C favoured; a dose converts or removes nearly all of the main solid within reach, so the amounts may depend on that assumed depth", "325 to 425 °C": "unlimited growth, off the film's composition, with solid C favoured; a dose converts or removes nearly all of the main solid within reach, so the amounts may depend on that assumed depth", "450 to 650 °C": "unlimited growth, off the film's composition, with solid C favoured"}, "°C": [100, 150, 200, 250, 300, 350, 400], "Ru in a cycle": [1.4, 11, 11, 13, 20, 47, 60], "Si in a cycle": [0.013, 0.35, 8.6, 20, 30, 71, 91], "Ru from the precursor alone, with no sink for its carbon": [0, 0.012, 0.023, 0.029, 0.52, 4.5, 23], "Ru from the precursor alone, if its residues can form solids, and its carbon graphite, with no barrier": [0, 0.012, 0.023, 0.029, 0.52, 4.5, 23], "still_changing_in_the_last_cycle": "100 °C", "C left in broken ligands by its first dose": [0, 0, 0, 0, 0, 0, 0], "at_75_°C_where_the_cycles_give_no_growth": {"left_on_each_nm2": {"SiCH3*": 6.5, "RuCl(CO)2*": 2.1, "RuCl(CO)*": 0.68, "Ru(CO)2*": 0.24}, "most_limiting_step": "CO* → CO(g), in the dose and purge of [RuCl2(CO)3]2. Its barrier on the bare face is 1.72 eV. Made ten times faster both ways, it raises the growth a few cycles later from 0.1 to 0.33, the most of 13 tried that pile up no residue. Over the last 20 of 200 more cycles the mean growth is 0.36 with that haste, and 0.1 without."}}, "RPBE": {"outcomes": {"50 °C": "no growth of RuSi, with solid C favoured", "75 to 300 °C": "self-limited growth, off the film's composition, with solid C favoured", "325 to 350 °C": "self-limited growth, off the film's composition, with solid C favoured; a dose converts or removes nearly all of the main solid within reach, so the amounts may depend on that assumed depth", "375 °C": "self-limited growth, off the film's composition; a dose converts or removes nearly all of the main solid within reach, so the amounts may depend on that assumed depth", "400 to 600 °C": "unlimited growth, off the film's composition; a dose converts or removes nearly all of the main solid within reach, so the amounts may depend on that assumed depth", "625 to 650 °C": "unlimited growth, off the film's composition"}, "°C": [100, 150, 200, 250, 300, 350, 400], "Ru in a cycle": [2.7, 11, 12, 12, 15, 28, 33], "Si in a cycle": [0, 0, 0.063, 0.88, 8.7, 41, 49], "Ru from the precursor alone, with no sink for its carbon": [0.011, 0.009, 0.057, 0.23, 0.95, 2.7, 8.5], "Ru from the precursor alone, if its residues can form solids, and its carbon graphite, with no barrier": [0.011, 0.009, 0.057, 0.23, 0.95, 2.7, 8.5], "atoms a nm² in a cycle with longer doses of [RuCl2(CO)3]2": {"75 °C": {"times as long": [1, 10, 100], "Ru": [0.53, 1.5, 5.7]}, "325 °C": {"times as long": [1, 10, 100], "Ru": [18, 33, 150], "Si": [26, 30, 35]}, "350 °C": {"times as long": [1, 10, 100], "Ru": [28, 48, 250], "Si": [41, 72, 98]}, "375 °C": {"times as long": [1, 10, 100], "Ru": [30, 68, 420], "Si": [44, 100, 260]}}, "still_changing_in_the_last_cycle": "125 °C", "C left in broken ligands by its first dose": [0, 0, 0, 0, 0, 0, 0], "at_50_°C_where_the_cycles_give_no_growth": {"left_on_each_nm2": {"SiCH3*": 6.2, "RuCl(CO)*": 2.5, "RuCl2*": 0.62, "RuCl*": 0.53}, "most_limiting_step": "RuCl* → Ru* + Cl*, in the dose and purge of SiH3CH3. Its barrier on the bare face is 0.96 eV. Made ten times faster both ways, it raises the growth a few cycles later from 0.051 to 0.099, the most of 12 tried that pile up no residue. Over the last 20 of 200 more cycles the mean growth is 0.087 with that haste, and 0.05 without. It makes a bare adatom, which real growth may not need."}}, "rev-vdW-DF2, if every adsorbate crowds every other": {"50 to 225 °C": "no growth of RuSi, with solid C favoured", "250 °C": "self-limited growth, off the film's composition", "275 °C": "self-limited growth, off the film's composition, with solid C favoured", "300 °C": "self-limited growth, with solid C favoured", "325 to 375 °C": "unlimited growth, off the film's composition, with solid C favoured; a dose converts or removes nearly all of the main solid within reach, so the amounts may depend on that assumed depth", "400 °C": "unlimited growth, off the film's composition; a dose converts or removes nearly all of the main solid within reach, so the amounts may depend on that assumed depth", "425 to 650 °C": "no growth of RuSi"}, "rev-vdW-DF2, if a metal atom can join or leave the film with one halogen, as at a kink": {"50 °C": "no growth of RuSi, with solid C favoured", "75 to 200 °C": "self-limited growth, off the film's composition, with solid C favoured", "225 to 300 °C": "self-limited growth, off the film's composition, with solid C favoured; a dose converts or removes nearly all of the main solid within reach, so the amounts may depend on that assumed depth", "325 to 350 °C": "unlimited growth, off the film's composition, with solid C favoured; a dose converts or removes nearly all of the main solid within reach, so the amounts may depend on that assumed depth", "375 to 650 °C": "unlimited growth, off the film's composition, with solid C favoured"}}, "one_simulated_cycle": {"about": "Cycle 47 of rev-vdW-DF2's simulation at 225 °C, on each nm². Only the largest amounts are given.", "doses": [{"dose": "[RuCl2(CO)3]2", "gases_given_off_less_taken_up": {"CO(g)": 30, "RuCl2(CO)3(g)": -8.3, "SiCl2(g)": 1.9, "HCl(g)": 0.97, "[RuCl2(CO)3]2(g)": -0.81, "SiHCl3(g)": 0.66, "SiCl3CH3(g)": 0.58}, "left_after_its_purge": {"CHC*": 2.5, "SiCl3*": 2.0, "SiCl2CH3*": 1.3, "RuCl3*": 0.96, "CH2C*": 0.88, "C2*": 0.2}, "change_in_solids": {"RuSi(s)": 13, "Ru2Si3(s)": -3.0, "Ru4Si3(s)": 0.5, "Ru(s)": 0.18, "Ru5Si3(s)": 0.03}}, {"dose": "SiH3CH3", "gases_given_off_less_taken_up": {"H2(g)": 51, "SiH3CH3(g)": -22, "C2H2(g)": 9.2, "SiHCl3(g)": 2.0, "SiCl3CH3(g)": 1.6, "SiCl2(g)": 0.3, "CH4(g)": 0.028}, "left_after_its_purge": {"Si*": 9.6, "CH2C*": 2.9, "SiCH3*": 1.9, "CHC*": 1.2}, "change_in_solids": {"RuSi(s)": -13, "Ru2Si3(s)": 8.0, "Ru4Si3(s)": -0.5, "Ru(s)": -0.18, "Ru5Si3(s)": -0.03}}]}, "simulated_window_up_to_400_°C": {"rev-vdW-DF2": "none", "r²SCAN+rVV10": "none", "optB88-vdW": "none", "RPBE": "none", "agreement": "No functional has one.", "rev-vdW-DF2, if every adsorbate crowds every other": "none", "rev-vdW-DF2, if a metal atom can join or leave the film with one halogen, as at a kink": "none", "self-limited growth, without the window's other conditions": {"rev-vdW-DF2": "100 to 325 °C", "r²SCAN+rVV10": "125 to 375 °C", "optB88-vdW": "100 to 300 °C", "RPBE": "75 to 375 °C"}}}